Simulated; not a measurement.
{"film": "amorphous In–Ga–Zn oxide (In:Ga:Zn = 2:3:1)", "defect": "one added H", "series": "Added H atoms in amorphous In–Ga–Zn oxide (In:Ga:Zn = 2:3:1), from site to site", "method": "Plane-wave PAW DFT in our DFT code, at the one k-point (¼, ¼, ¼) and at the film's own fixed lattice. r²SCAN found the structures, with the middle of a smooth cutoff at 330 eV in the searches and then at 540 eV. HSE06, DD-PBE0 and HISS are single points at those structures, at 510 eV. DD-PBE0 has 1/ε∞ = 0.282 of exact exchange, by the film's calculated ε∞, and HISS is a double range-separated hybrid. An even number of electrons was relaxed without spin, and then tested for a lower magnetic state in r²SCAN, but in the hybrids only at saddles with a narrow gap. \"HSE06, relaxed\" is no single point, but has each structure converged again in HSE06. At each charge DFT relaxed starting structures about the site, and for a full shell that stayed there a learned potential proposed more. The lowest form at the site was taken, which needn't be the lowest in the cell. Where hops were searched, it then settled, step by step, into any lower minimum that it reaches with its electrons kept, either over less than 0.2 eV or, if that minimum is no hop away, by a way no higher than its lowest hop. Values are for the settled form unless they say otherwise. H was searched throughout one sphere, of radius 3.5 Å about an O, so its forms lie at different places. At +1 it's a hydroxyl. At −1 it was searched as H⁻ on metal, and separately as a hydroxyl beside two electrons that metals trap within 4.2 Å of the H, and a level takes the lower of those in each method unless it says otherwise. That second search mostly began by drawing two metals together as the O between them made way. It had no learned potential, hops or settling, so how fast its form arises is unknown, and charge 0 wasn't started from it. A formation energy has the Fermi level at the conduction edge, counts O from ½O₂ and H from ½H₂ at rest, and has Kumagai and Oba's correction for a charge's images. A level (q/q′) is the Fermi level at which those charges tie. Levels are counted from the same method's conduction edge in the perfect cell, with its atoms at rest, so a negative one is in the gap and a positive one in the band. That edge is at Γ, from a 2×2×2 mesh. Electrons that spread over more than a quarter of the atoms are the band's, and give no value. Atoms' shares and charges, lengths and harmonic wavenumbers are r²SCAN's. A free energy adds the ideal gas and three modes for each atom that comes or goes, and no other change in the film's vibrations or edges. To see whether the glass itself had relaxed, each full shell's form was undone, with any missing O put back in the best of up to 25 holes. A form one hop away wasn't, and may include such a gain. It's the end of one of the lowest few hops, and others may end lower. In, Ga and Zn count as bonded to O within 2.65, 2.35 and 2.5 Å, and to H within 2.45, 2.2 and 2.25. A bond to O is broken or made if it passes that by 0.15 Å on both sides. Coordinates are in Å from the O, the vacant site, the H or the middle of two H.", "film's_making": "The film is modelled by 8 cubic, periodic and stoichiometric cells of 174 atoms, with no surface and no hydrogen of their own. A learned potential cooled each from a melt, at 10 K/ps from 1,900 to 700 K, at no pressure. r²SCAN relaxed the cells to zero pressure, though a cube keeps a shear stress of about 1 GPa, and aged them: it put a vacancy (neutral, and +2) or a proton at each O, or a hydride beside each metal atom, relaxed, undid that and relaxed again, and kept any form that was over 0.04 eV lower with no O–O or metal–metal bond. A wider search can still find lower ones. A sputtered or ALD film isn't made so, and its structure may differ.", "known_errors": "At 34 sites r²SCAN's search was repeated with twice the effort and another seed. Of their 60 forms, 49 kept their energy within 0.05 eV. Seven came out lower, by up to 0.4 eV (about 30% of r²SCAN's gap), and four higher, by up to 0.75. Forms in five compositions were relaxed again in cells eight times as large, in r²SCAN at the lower cutoff and with no new search. Some bare vacancies then gave their electrons to the band, and fell by 0.4 to 1.5 eV (30% of r²SCAN's gap or more), so the small cell can hold forms that a film wouldn't. They were all three neutral ones whose filled level lay within 0.3 eV of the conduction edge, three of 13 from there to 0.7, and seven of nine at +1 within 0.6, but none of 13 deeper forms. With electrons kept at the defect, 39 levels moved by 0.05 eV (root mean square; 4% of that gap), and 81 formation energies by 0.06, but 20 others, in which more than five atoms move over 0.5 Å, by 0.18 (15%). At the same structures, 16 r²SCAN levels differed in VASP by 0.04 eV, and 40 formation energies by 0.07 (root mean squares; 3 and 5% of the gap). From each method's conduction edge, 29 levels lay on average 0.57 eV higher in r²SCAN than in the RPA with G₀W₀'s edge, and 0.40 higher in HSE06 (19 and 14% of G₀W₀'s gap). DD-PBE0's and HISS's differed from the RPA's by 2 and 5% of it (root mean squares), though their gaps are 17% wider. Those tests were made before the hydroxyl was searched at −1. With about twice the starts its energy stayed within 0.05 eV at 17 of 24 sites, fell at six, by up to 0.3 eV (about 25% of r²SCAN's gap), and rose at one, by 0.4. A site then also starts from the whole cell's other minima, which lowered about one in eight, by a median of 0.3 eV and up to 1.2. Others may be missed by as much. In cells eight times as large, 20 forms with two electrons trapped beside one H were relaxed again too. Five of the nine whose filled level lay over r²SCAN's conduction edge or within 0.3 eV of it gave them to the band, but none of 11 deeper ones. With their electrons kept, their levels moved by 0.05 eV (root mean square; 3% of r²SCAN's gap). With the hydroxyl, 13 r²SCAN levels differed in VASP by 0.02 eV (2% of the gap), and 11 lay on average 0.57 eV over the RPA's, HSE06's 0.36 over, DD-PBE0's 0.04 under and HISS's 0.06 over (19, 12, 1 and 2% of G₀W₀'s gap). The correction for images puts its whole charge at the H, which by a model of two point charges lowers its level by about 0.02 eV.", "lab_check": "We found no measured thermodynamic level or formation energy of this defect in an amorphous film, so those and their trends with composition are unchecked. r²SCAN and HSE06 make H a shallow donor in crystalline ZnO, In₂O₃ and β-Ga₂O₃, as H or muonium is observed to be, while DD-PBE0 and HISS put its (+1/−1) level 0.3 eV under β-Ga₂O₃'s conduction edge. In dense amorphous InGaZnO₄ each method makes the lowest H⁺ stabler than the lowest H⁻ up to the conduction edge, in all eight cells, and in HSE06 no neutral atom was stable at any of 58 sites, as measured carriers and muons imply. A hydroxyl beside two trapped electrons, which was searched after that check, is stabler than the cell's lowest H⁺ at the edge in one of them in DD-PBE0 and HISS, and in none in r²SCAN or HSE06. With no bar set, H⁻'s filled level there (at the 50 or so sites where it stood out from the valence band) was on average 27% shallower in HSE06 than a measured state that grows with H but may be OH's, and 3 to 6% deeper in HISS and DD-PBE0. Five of hydrogen's harmonic wavenumbers in crystalline ZnO and In₂O₃ were 5.3% from measured ones in r²SCAN (root mean square, with the stretches' anharmonicity taken out), which just misses our bar of 5%. HSE06's gap of amorphous InGaZnO₄ is 21% under measured ones, and DD-PBE0's and HISS's are 8 to 9% over.", "cell": {"atoms": "In24 Ga36 Zn12 O102", "side_Å": 12.95, "film's_density_g/cm³": 5.81}, "site": "cell 5, site 98, an O that was chosen at random, apart from its cell's others", "cell's_gap_eV": {"r²SCAN": 1.56, "HSE06": 2.67, "DD-PBE0": 3.69, "HISS": 3.62, "HSE06, relaxed": 2.74}, "calculated_static_permittivity_in_the_correction": 12.9, "charges": [{"charge": "+1", "starting_structures": "56, of which 5 went to another place or bonding", "hydrogen_is": "a hydroxyl", "hydrogen": [{"nearest_O_Å": 0.973, "next_O_Å": 2.18, "between_those_O_Å": 3.03, "nearest_O's_metals": "Zn at 2.08 Å (5 O), In at 2.23 Å (6 O), In at 2.28 Å (7 O)", "Bader_charge_e": 0.61}], "from_the_chosen_site_Å": 2.97, "film's_change": {"furthest_move": "Zn by 1.70 Å", "move_over_0.5_Å": "2 Zn", "bonds_broken": "3 Zn–O", "bonds_made": "2 Zn–O"}, "atoms_within_3.5_Å_xyz": "H 0.00 0.00 0.00; O -0.09 0.17 -0.95; O 1.29 -0.81 1.56; O -0.54 1.82 1.43; O -1.32 -1.94 0.47; Zn 1.65 1.23 -1.40; In -0.69 -1.86 -1.80; Zn -0.43 -1.40 2.26; In -1.72 1.61 -1.45; O 1.23 -2.49 -1.16; Ga 2.58 0.49 1.59; O -3.00 0.62 0.36; O 3.12 0.46 -0.16; O -1.24 0.07 3.11; Ga -2.34 1.27 2.03; In 2.16 -2.50 0.66; O 0.20 2.45 -2.37; Ga -3.14 -1.40 0.18", "H's_wavenumbers_cm⁻¹": [3626, 912, 756], "formation_energy_eV": {"r²SCAN": -0.99, "HSE06": -0.75, "DD-PBE0": -0.32, "HISS": -0.35, "HSE06, relaxed": -0.72}, "of_which_the_images'_correction_in_r²SCAN_eV": 0.1, "to_add_for_a_free_energy_eV": {"for its H, against 0.05 bar of H₂": {"100 °C": 0.44}}}, {"charge": "0", "searched_without": "any start from the hydroxyl beside trapped electrons, which with one electron may be a form too, and the lowest", "starting_structures": "2, of which 1 gave electrons to the conduction band", "hydrogen_is": "H on metal", "hydrogen": [{"nearest_O_Å": 2.574, "its_metals": "Zn at 1.85 Å (5 O), Zn at 1.86 Å (4 O)", "Bader_charge_e": -0.22}], "from_the_chosen_site_Å": 2.75, "film's_change": {"furthest_move": "O by 2.43 Å", "move_over_0.5_Å": "3 O and 1 Ga", "bonds_broken": "2 In–O, 2 Ga–O and 2 Zn–O", "bonds_made": "2 In–O, 2 Ga–O and 1 Zn–O"}, "formation_energy_eV": {"r²SCAN": 2.45, "HSE06": 2.83, "DD-PBE0": 2.87, "HISS": 2.97, "HSE06, relaxed": 2.76}}, {"charge": "−1", "searched_as": "H⁻ on metal", "starting_structures": "45, of which 9 went to another place or bonding and 10 gave electrons to the conduction band", "hydrogen_is": "H on metal", "hydrogen": [{"nearest_O_Å": 2.654, "its_metals": "Zn at 1.74 Å (4 O), Zn at 1.96 Å (5 O), In at 2.44 Å (5 O)", "Bader_charge_e": -0.5}], "from_the_chosen_site_Å": 2.66, "film's_change": {"furthest_move": "O by 2.46 Å", "move_over_0.5_Å": "3 O and 1 Ga", "bonds_broken": "1 In–O, 2 Ga–O and 2 Zn–O", "bonds_made": "1 In–O, 2 Ga–O and 1 Zn–O"}, "atoms_within_3.5_Å_xyz": "H 0.00 0.00 0.00; Zn 1.30 1.11 -0.30; Zn -0.65 -0.17 1.84; In -0.90 -2.11 -0.84; O -0.17 2.32 -1.29; O 1.05 -2.54 -0.17; In -2.18 1.65 -0.50; O -1.45 -2.02 1.27; O -0.23 1.78 2.22; O -2.60 0.37 1.14; O 1.09 -0.79 2.60; O 2.89 0.44 0.82; O 2.22 0.43 -2.08; O -2.42 0.09 -1.94; O -0.26 -1.39 -2.77", "H's_wavenumbers_cm⁻¹": [1202, 786, 753], "highest_filled_Kohn–Sham_level_with_over_8%_on_H,_where_near_or_over_the_valence_edge_eV": {"r²SCAN": -1.2, "HSE06": -2.18, "DD-PBE0": -3.16, "HISS": -3.0, "HSE06, relaxed": -2.24}, "formation_energy_eV": {"r²SCAN": 1.29, "HSE06": 1.07, "DD-PBE0": 0.62, "HISS": 0.61, "HSE06, relaxed": 1.04}, "of_which_the_images'_correction_in_r²SCAN_eV": 0.09, "to_add_for_a_free_energy_eV": {"for its H, against 0.05 bar of H₂": {"100 °C": 0.29}}}, {"charge": "−1", "searched_as": "a hydroxyl beside two trapped electrons", "starting_structures": "99, of which 46 gave electrons to the conduction band, 11 went to another place or bonding and 4 trapped their charge elsewhere in the film", "hydrogen_is": "a hydroxyl", "hydrogen": [{"nearest_O_Å": 0.989, "next_O_Å": 1.81, "between_those_O_Å": 2.79, "nearest_O's_metals": "In at 2.22 Å (6 O), In at 2.23 Å (6 O), In at 2.27 Å (6 O)", "Bader_charge_e": 0.61}], "trapped_electrons": {"of_the_highest_filled_level": "In with 4 O has 27% (and gains 0.83 e), Ga with 4 O has 10% (and gains 0.29 e)", "closest_of_those_metals": "In–Ga at 2.76 Å, against 4.80 in the perfect film"}, "from_the_chosen_site_Å": 1.89, "film's_change": {"furthest_move": "Zn by 2.43 Å", "move_over_0.5_Å": "1 Zn, 1 In, 3 O and 1 Ga", "bonds_broken": "4 In–O, 4 Ga–O and 2 Zn–O", "bonds_made": "1 In–O and 4 Zn–O"}, "atoms_within_3.5_Å_xyz": "H 0.00 0.00 0.00; O -0.02 -0.99 0.03; O -0.06 1.81 0.02; O 2.07 0.36 1.06; In -1.80 -1.48 -1.21; In 2.13 -1.58 0.17; In 0.48 1.72 2.01; In -0.83 -1.78 1.99; O -0.77 0.26 2.75; In 2.03 1.99 -0.59; O -2.54 -1.29 0.87; O -2.45 0.51 -1.67; O 2.56 -0.30 -1.68; In -1.94 2.37 -0.77; O -0.09 -1.64 -2.73; O 1.16 1.87 -2.51; O 1.27 -2.50 1.97", "H's_wavenumbers_cm⁻¹": [3247, 1096, 969], "trapped_electrons'_Kohn–Sham_level_eV": {"r²SCAN": -0.16, "HSE06": -0.69, "DD-PBE0": -1.57, "HISS": -1.17, "HSE06, relaxed": -0.83}, "formation_energy_eV": {"r²SCAN": 1.05, "HSE06": 0.78, "DD-PBE0": 0.36, "HISS": 0.43, "HSE06, relaxed": 0.75}, "of_which_the_images'_correction_in_r²SCAN_eV": 0.12, "relaxed_at_+1,_in_r²SCAN_at_the_lower_cutoff": {"over_the_form_given_at_+1_eV": 0.31, "film's_furthest_atom_from_its_first_place_Å": 2.66}}], "level_(+1/−1)_from_the_conduction_edge_eV": {"r²SCAN": 1.02, "HSE06": 0.77, "DD-PBE0": 0.34, "HISS": 0.39, "HSE06, relaxed": 0.73}, "that_level_with_each_form_at_−1_eV": {"searched as H⁻ on metal": {"r²SCAN": 1.14, "HSE06": 0.91, "DD-PBE0": 0.47, "HISS": 0.48, "HSE06, relaxed": 0.88}, "searched as a hydroxyl beside two trapped electrons": {"r²SCAN": 1.02, "HSE06": 0.77, "DD-PBE0": 0.34, "HISS": 0.39, "HSE06, relaxed": 0.73}}, "stable_charge_at_the_conduction_edge,_before_any_hop": {"r²SCAN": "+1", "HSE06": "+1", "DD-PBE0": "+1", "HISS": "+1", "HSE06, relaxed": "+1"}, "those_methods_agree_on_it": true, "notes": ["At charge +1, the film doesn't go back once the defect is undone, but in r²SCAN stays 0.54 eV over where it began.", "In the first form at −1, the film doesn't go back once the defect is undone, but in r²SCAN stays 0.63 eV over where it began.", "In the second form at −1, in r²SCAN, the highest filled level lies over the conduction edge or within 0.3 eV of it, so in a larger cell the band may take its electrons.", "In the second form at −1, the film doesn't go back once the defect is undone, but in r²SCAN stays 0.46 eV over where it began."], "note_on_the_runs": "A run of rough relaxations has up to four, with the time of all and the steps of the longest.", "run_times": ["rough r²SCAN relaxations of a search, in our DFT code, 60 runs (174 to 175 atoms): 76 to 3,010 s each on 4 vCPUs (AMD EPYC, Intel Xeon).", "relaxations with a learned potential, and not DFT, 2 runs (175 atoms): 5 to 7 s each on one shared H100.", "r²SCAN relaxation and single point, in our DFT code, 8 runs (174 to 175 atoms): 189 to 610 s each on 8 vCPUs (AMD EPYC, Intel Xeon).", "single points in HSE06, DD-PBE0, HISS, with the search for lower states, in our DFT code, 4 runs (175 atoms): 45 to 87 s each on one H100.", "HSE06 relaxation and single point, in our DFT code, 4 runs (175 atoms): 26 to 47 s each on one H100.", "r²SCAN force constants by finite differences, in our DFT code, 3 runs (175 atoms): 299 to 571 s each on 8 vCPUs (AMD EPYC).", "the molecule H₂ in each method, in our DFT code (2 atoms): 59 s on one H200.", "single points in HSE06, DD-PBE0, HISS, with the search for lower states, in our DFT code (174 atoms): 2,368 s on 16 vCPUs (Intel Xeon).", "HSE06 relaxation and single point, in our DFT code (174 atoms): 868 s on 16 vCPUs (Intel Xeon).", "single points in r²SCAN, HSE06, DD-PBE0, HISS, with the search for lower states, in our DFT code (174 atoms): 2,927 s on 32 vCPUs (AMD EPYC).", "single points in HSE06, with the search for lower states, in our DFT code (174 atoms): 46 s on one H100."]}